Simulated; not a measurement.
{"defect": "Al in place of Si", "place": "2.9 Å from the electrode's outer plane at interface 2", "stack": "amorphous HfO₂ and amorphous SiO₂ between TiN(001) electrodes with 1.7 more O per nm²", "series": ["Al in place of the oxide's cation, in a stack of amorphous HfO₂ and amorphous SiO₂ between TiN(001) electrodes with 1.7 more O per nm², by its depth", "Impurities in place of the oxide's cation at interface 2, in a stack of amorphous HfO₂ and amorphous SiO₂ between TiN(001) electrodes with 1.7 more O per nm², by the element"], "model": "The clean cell has 311 atoms and an area of 116 Å², with sides of 10.8 and 10.8 Å. It repeats the electrode and the oxide with no vacuum, so it's a shorted capacitor with two interfaces, whose outer planes of metal are 23.0 Å apart. The amorphous HfO₂ lies at interface 1 and reaches 12.2 Å from it, and the amorphous SiO₂ at interface 2. The electrode is 5 atomic planes of rock-salt TiN(001). It has r²SCAN's lattice. The oxide has 2 O atoms beyond its formula for each interface. So thin a glass lies partly in layers along the electrodes. The clean stack has fields of its own, which a charged defect feels: its bands fall towards the boundary between the oxides from both sides, by about 1.2 eV through the SiO₂. The learned potential PET-MAD melted the oxide and cooled it over 19 ps to its bulk's density, with springs that kept the electrode whole, the silica fully bonded and the layers from mixing. r²SCAN took the lowest of 3 such stacks, tried 56 local disturbances on it (none of the last round lowered it by over 0.06 eV), and relaxed its atoms and period. It is one model, and a real interface has many structures. A barrier comes from a straight line through the oxide's inner potentials, extended towards the metal, though in a glass they can bend. ", "method": "Plane-wave PAW DFT, with waves that fade out about a cutoff of 510 eV and end at 561, a shifted 2×2×1 k-mesh and 0.2 eV of Gaussian smearing, extrapolated to none. The meta-GGA r²SCAN relaxed all the atoms. The screened hybrid HSE06, the meta-GGA LAK and the GGA PBEsol are single points on its structures. Each functional's last run had a search for lower electronic states, and a free spin unless a note says otherwise. A hybrid gives the oxide the widest gap of these, and is the least suited to the metal. The learned potential PET-MAD relaxed 15 starts at this site. r²SCAN relaxed 3 of the resulting forms. Before r²SCAN's lowest form was chosen, another learned potential relaxed 64 distortions of the best so far, which gave no new form to try. The lattice is the clean stack's. Every formation energy includes r²SCAN's step to a 4×4×1 mesh, which is −0.01 eV. The oxide's band edges are its bulk's in the same functional, lined up by the potential at its inner atoms. A glass's lie in the tails of its bands. The cell is neutral, so any charge on the defect comes from the electrodes, whose Fermi level sets it. Every value is for this cell's 8.6 × 10¹³ defects per cm², with no correction to a lone defect. Inside the oxide that density favours smaller charges, lowers a positive defect's levels and raises a negative one's. No value has vibrations or temperature.", "known_errors": "Against 10 measured barriers for electrons, in stacks with stoichiometric interfaces, HSE06 was 1.34 eV off on average (42% of their size), mostly too low. That failed our check, as it did no better between like cases than predicting no change. Against 8 measured barriers for electrons, in stacks with oxidised interfaces, HSE06 was 0.80 eV off on average (25% of their size), mostly too low. That failed our check, as it did no better between like cases than predicting no change. A defect's shift of the barrier had the measured sign in 9 of 9 cases in HSE06, as a median over sites, though 7 of those medians were under 0.1 eV. No formation energy or size of a shift was checked. Where this model's barriers differ from a real gate's, a defect inside the oxide can take another charge there, and its energy differs by about its charge times that. In r²SCAN, doubling the cell's area (at one k-point) lowered the formation energies of charged defects inside the oxide by 0.07 to 0.21 eV in HfO₂ (four cases, averaging 3.5% of their mean size) and by 0.4 to 0.5 eV in SiO₂ (three, 23%). It moved two in amorphous Al₂O₃ by −0.1 and +0.7 eV, the second of which had rebuilt the small cell's glass, and two at an interface by up to 0.06 eV. A harder search, from other random starts, agreed within 0.02 eV in 22 of 23 sampled cases, and lowered one O vacancy in a glass by 1.4 eV (23%). Both used only PET-MAD. Further starts from another learned potential lowered 5 of 50 cases by over 0.1 eV, by a median of 0.4 eV (19%) and up to 4.8, and the method says whether this case had those. No search annealed, so a lower form can still be missed, above all in a glass.", "conventions": "A formation energy exchanges atoms with fcc Al and Si. A solid element has its r²SCAN structure and no spin, and a hybrid's energy for a metal is a doubtful zero. Edges and peaks count from the Fermi level, and the near atoms' places from the defect, with z rising through the oxide from interface 1 to 2. The barrier runs from the Fermi level to the oxide's conduction edge. The bands' shift fades towards a far electrode because the two are shorted. The barrier's shift follows that of the bands back to the nearer interface, and a positive one raises the electrode's effective work function. A peak is one in the density of Kohn–Sham states on the oxide's atoms near the defect, between −5 and +2.8 eV, and isn't a charge transition level. An orbital of both spins that lay wholly on those atoms would count as two states.", "the_site_in_the_clean_stack_in_r²SCAN": [{"atom": "Si251", "bonds_angstrom": ["O 1.59", "O 1.62", "O 1.65", "O 1.66"], "bader_charge": 3.33}], "formation_energy_eV": {"HSE06": -0.63, "LAK": -0.93, "r²SCAN": -0.69, "PBEsol": -0.31}, "electron_barrier_of_the_clean_interface_eV": {"HSE06": 3.0, "LAK": 2.54, "r²SCAN": 2.8, "PBEsol": 2.53}, "shift_of_that_barrier_eV": {"HSE06": 0.5, "LAK": 0.47, "r²SCAN": 0.47, "PBEsol": 0.43}, "agreement_of_the_functionals": {"formation_energy": "the same sign in all, with a spread of 0.62 eV, or 97% of its mean size", "shift_of_the_barrier": "the same sign in all, with a spread of 0.07 eV, or 15% of its mean size"}, "relaxed_structure": {"r²SCAN": {"bonds_angstrom": {"Al312": {"O311": 1.72, "O303": 1.74, "O292": 1.76, "O236": 1.79}}, "largest_move_of_a_host_atom_angstrom": {"within 5 Å": 0.18, "beyond": 0.13}, "near_atoms_angstrom": {"Al312": [0.0, 0.0, 0.0], "O311": [0.7, 0.45, -1.51], "O303": [1.42, -0.21, 0.99], "O292": [-0.84, -1.52, -0.28], "O236": [-1.05, 1.24, 0.74], "Si281": [-0.02, -2.59, -1.14], "Si289": [2.21, 0.3, -1.95], "Si282": [-2.09, 2.14, -0.16], "N23": [-0.52, -0.65, 2.97], "Ti24": [1.59, -0.21, 2.72], "O250": [1.41, -2.8, -0.44], "O258": [-1.15, 2.72, -1.36], "Ti25": [-0.91, 1.42, 2.93], "O265": [0.22, -2.13, -2.72], "O238": [2.97, -1.06, -1.46], "O287": [-3.2, 1.24, -0.93], "N17": [1.17, 1.87, 2.97]}}}, "electrons": {"HSE06": {"oxide_edges_nearest_the_defect_in_the_clean_stack_eV": {"valence": -4.61, "conduction": 2.87}, "those_edges_as_the_layer_of_defects_shifts_them_eV": {"valence": -4.31, "conduction": 3.16}, "peaks_that_it_adds_in_that_gap": "none found", "bader_electrons_gained_by_the_electrode": -0.4, "bader_charges": {"Al312": 2.58, "O311": -1.67, "O303": -1.31, "O292": -1.68, "O236": -1.65}, "their_changes_from_the_clean_stack": {"O311": 0.0, "O303": 0.18, "O292": -0.01, "O236": 0.02}, "spin_on_the_near_atoms_muB": 0.0, "shift_of_the_oxide's_bands_eV_by_distance_from_that_interface": {"6 Å": 0.29, "9 Å": 0.18, "13 Å": 0.09, "16 Å": 0.07, "18 Å": 0.04}}, "LAK": {"oxide_edges_nearest_the_defect_in_the_clean_stack_eV": {"valence": -3.81, "conduction": 2.41}, "those_edges_as_the_layer_of_defects_shifts_them_eV": {"valence": -3.52, "conduction": 2.7}, "peaks_that_it_adds_in_that_gap": [{"eV": -3.18, "state": "filled", "states_on_the_near_atoms": 2.3, "mostly_on": ["O311", "O292", "O250", "O238"]}], "bader_electrons_gained_by_the_electrode": -0.39, "bader_charges": {"Al312": 2.59, "O311": -1.69, "O303": -1.31, "O292": -1.7, "O236": -1.67}, "their_changes_from_the_clean_stack": {"O311": 0.0, "O303": 0.19, "O292": 0.0, "O236": 0.02}, "spin_on_the_near_atoms_muB": 0.0, "shift_of_the_oxide's_bands_eV_by_distance_from_that_interface": {"6 Å": 0.28, "9 Å": 0.17, "13 Å": 0.08, "16 Å": 0.06, "18 Å": 0.05}}, "r²SCAN": {"oxide_edges_nearest_the_defect_in_the_clean_stack_eV": {"valence": -3.68, "conduction": 2.68}, "those_edges_as_the_layer_of_defects_shifts_them_eV": {"valence": -3.4, "conduction": 2.96}, "peaks_that_it_adds_in_that_gap": [{"eV": -3.09, "state": "filled", "states_on_the_near_atoms": 2.6, "mostly_on": ["O311", "O292", "O250", "O238"]}], "bader_electrons_gained_by_the_electrode": -0.39, "bader_charges": {"Al312": 2.59, "O311": -1.68, "O303": -1.29, "O292": -1.68, "O236": -1.66}, "their_changes_from_the_clean_stack": {"O311": 0.0, "O303": 0.19, "O292": 0.0, "O236": 0.02}, "spin_on_the_near_atoms_muB": 0.0, "shift_of_the_oxide's_bands_eV_by_distance_from_that_interface": {"6 Å": 0.28, "9 Å": 0.17, "13 Å": 0.08, "16 Å": 0.06, "18 Å": 0.04}}, "PBEsol": {"oxide_edges_nearest_the_defect_in_the_clean_stack_eV": {"valence": -3.22, "conduction": 2.41}, "those_edges_as_the_layer_of_defects_shifts_them_eV": {"valence": -2.96, "conduction": 2.67}, "peaks_that_it_adds_in_that_gap": [{"eV": -2.71, "state": "filled", "states_on_the_near_atoms": 2.5, "mostly_on": ["O311", "O292", "O250"]}], "bader_electrons_gained_by_the_electrode": -0.35, "bader_charges": {"Al312": 2.53, "O311": -1.63, "O303": -1.24, "O292": -1.64, "O236": -1.61}, "their_changes_from_the_clean_stack": {"O311": 0.0, "O303": 0.18, "O292": 0.0, "O236": 0.02}, "spin_on_the_near_atoms_muB": 0.0, "shift_of_the_oxide's_bands_eV_by_distance_from_that_interface": {"6 Å": 0.26, "9 Å": 0.15, "13 Å": 0.07, "16 Å": 0.05, "18 Å": 0.04}}}, "run_times": ["search of the defect's forms with the learned potential PET-MAD (311 atoms): 195 s on 16 vCPUs (Intel Xeon).", "relaxation with r²SCAN, 4 runs (311 atoms): 142 to 653 s each on 16 vCPUs (AMD EPYC, Intel Xeon, Intel Xeon 6975P-C).", "single point with r²SCAN, 4 runs (311 atoms): 472 to 2,133 s each on 32 vCPUs (AMD EPYC, AMD EPYC 9755, Intel Xeon).", "relaxations with a learned potential, and not DFT (311 atoms): 15 s on one shared H100.", "single point with HSE06, 2 runs (311 atoms): 339 to 369 s each on one H100.", "run in the DFT code that needed a larger machine (311 atoms): 1,278 s on 60 vCPUs (Intel Xeon).", "single point with LAK, 2 runs (311 atoms): 738 to 2,435 s each on 32 vCPUs (AMD EPYC, AMD EPYC 9755).", "single point with PBEsol, 2 runs (311 atoms): 500 to 1,811 s each on 32 vCPUs (AMD EPYC, AMD EPYC 9755)."]}